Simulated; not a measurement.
{"material": "ZrO2 with Ca on 3.12% of the cation sites and compensating vacancies on 1.56% of the O sites, as a (001) film at 0% biaxial strain", "series": ["Fluorite oxides with 1 Ca on cation sites and 1 anion vacancy, in a cell of 32 formula units, as a (001) film at 0% strain: the host changes", "ZrO2 with 1 X on cation sites and 1 anion vacancy, in a cell of 32 formula units, as a (001) film at 0% strain: the element X changes", "ZrO2 with n Ca on cation sites and n anion vacancies, in a cell of 32 formula units, as a (001) film at 0% strain: the number n changes", "ZrO2 with 1 Ca on cation sites and 1 anion vacancy, in a cell of 32 formula units, as a (001) film: the strain changes"], "method": "Plane-wave PAW DFT in our DFT code, with static nuclei, in a neutral periodic cell of 32 formula units, Zr31CaO63. Structures were searched with the learned potential PET-MAD, which also proposed the steps, and relaxed on r²SCAN+rVV10's forces at the k-point (¼, ¼, ¼). Values in r²SCAN, PBEsol and LDA are each relaxed again in that functional, on its own lattice, and HSE06's are single points on the r²SCAN+rVV10 structures. Energies, gaps and charges are taken on four k-points that include Γ, after a search for lower electronic states, which also tries spin in the main method, and in the others if the gap is narrow. A gap is between the last filled and the first empty level there, a defect's included. The smooth cutoff is centred at 570 eV, or 510 eV in HSE06. The film is a bulk cell with no surfaces, whose plane is held at this strain from the same composition's stress-free polar phase (positive is tensile). It can stretch and shear out of that plane. The polar phase's long axis is a, its polar and spacer layers alternate along b, and its polar axis is c. Space groups are those of the pure oxides. The starting state was tested for a plateau by relaxing its atoms further, towards 0.001 eV/Å, and then its cell if they moved, and any fall of over 0.5 meV per formula unit was kept. The reversed states and any minimum on a route weren't tested so. The cations are in one fixed quasi-random arrangement. Coordinations are Hoppe's effective ones, with their weighted bond lengths. The dopants' and vacancies' sites aren't searched again in the reversed state, so it can differ in energy. Uniform reversal is a climbing elastic band on which the rows of anions along c are held in step, as is the ions' net shift along a and b. The atoms are otherwise free. A barrier is its top over the starting state. That top wasn't tested for a second unstable direction, so a lower way may lie beside it. The polarisation is half the charge that a reversal moves along c, by Berry phases. Those phases, and the images' and the reversed state's energies, are at (¼, ¼, ¼). The steepest slope is the field along c at which the band's own path would run downhill throughout. Nothing is relaxed in a field, so it only estimates the intrinsic coercive field. Real films switch by nuclei and moving walls, at lower fields. The free path holds no atoms, and its barrier depends on the cell's size. It was searched with PET-MAD, on which its way between the saddles rests. The other methods have only the saddle that is highest in the main one.", "known_errors": ["The checks against measurements give mean differences, for r²SCAN+rVV10 unless another method is named. Our marks were set beforehand. A value's is in brackets, and changes between compositions or stresses have to be within 50% of their size, with 80% going the right way.", "The polarisation by the tetragonal route, against spontaneous ones inferred from Y-doped HfO2 films: 12% off on 3 values (mark 20%). This met our marks.", "That polarisation, against √3 times the remanent one of (111) HfO2 films with Ce, Y or Zr: 2.1 times as large on 5 values (mark 20%); the changes are 46% off; 2 of 2 go the right way. This missed our marks. A remanent value counts only the part of a film that is polar and switches.", "The steepest slope of a uniform reversal's energy against its polarisation, on the route where it's least, against the coercive fields along c of (111) HfO2 films with Ce, Y or Zr: 7.7 times as large on 5 values (mark 50%). This missed our marks. Films switch by nuclei and moving walls.", "Barriers have no measured values. Other dopants weren't checked, nor the effects of vacancies or strain.", "VASP's r²SCAN+rVV10 differs by 4% on 22 barriers (of 74 meV per formula unit on average).", "In undoped crystals, on 24 barriers (of 106 meV per formula unit on average), the differences from the RPA are 5% for r²SCAN+rVV10, 7% for r²SCAN, 5% for PBEsol, 9% for LDA and 12% for HSE06.", "The free path is searched twice, the second time harder, and the lower sound one is kept. ", "Our DFT code warns that the Berry phases' mesh is coarse, but 2×2×4 k-points changed 15 polarisations by 0.3% at most.", "Another quasi-random arrangement of the dopants changed 48 uniform barriers by 11% on average, and 37 meV per formula unit at most."], "starting_state": {"r²SCAN+rVV10": {"a_b_c_A": [5.273, 5.065, 5.103], "volume_per_cation_site_A3": 34.07, "by_element": {"Ca": {"coordination": 6.0, "bond_A": 2.301, "bader_charge_e": 1.58}, "Zr": {"coordination": 6.7, "bond_A": 2.143, "bader_charge_e": 2.69}, "O": {"coordination": 3.4, "bond_A": 2.144, "bader_charge_e": -1.35}}, "mean_anion_shifts_from_fluorite_A": {"tetragonal_along_a": 0.347, "polar_along_c": 0.275, "antipolar_along_c": 0.269}, "mean_stress_in_the_plane_GPa": 0.0}, "gap_eV": {"r²SCAN+rVV10": 3.88, "HSE06": 5.02}}, "uniform_reversal": {"by the tetragonal structure": {"motion": "The threefold oxygens go back through their fluorite sites, and the same layers end polar.", "barrier_meV_per_formula_unit": {"r²SCAN+rVV10": 32.8, "r²SCAN": 32.0, "PBEsol": 32.4, "LDA": 29.5, "HSE06": 31.5}, "polarisation_uC_per_cm2": {"r²SCAN+rVV10": 48.6, "r²SCAN": 46.8, "PBEsol": 49.4, "LDA": 51.0}, "steepest_slope_as_a_field_there_and_back_MV_per_cm": {"r²SCAN+rVV10": [8.0, 5.8], "r²SCAN": [7.8, 5.8], "PBEsol": [7.9, 5.9], "LDA": [7.7, 5.7]}, "reversed_state's_energy_meV_per_formula_unit": {"r²SCAN+rVV10": 14.2, "r²SCAN": 13.4, "PBEsol": 12.9, "LDA": 13.2}, "r²SCAN+rVV10": {"tetragonal_minimum": "yes", "anions'_mean_travel_against_the_cations_A": 0.531, "effective_charge_of_an_anion_over_that_travel_e": -1.98, "images": {"charge_switched_uC_per_cm2": [0.0, 6.5, 13.1, 20.4, 28.0, 37.6, 47.9, 58.5, 67.4, 73.1, 83.3, 90.7, 97.2], "energy_meV_per_formula_unit": [0.0, 5.1, 16.0, 26.0, 29.7, 25.4, 20.8, 25.2, 31.2, 32.7, 27.2, 18.3, 14.2], "largest_force_left_eV_per_A": 0.04}}, "top": {"r²SCAN+rVV10": {"a_b_c_A": [5.273, 5.065, 5.108], "angles_deg": [90.5, 89.7, 90.0], "volume_per_cation_site_A3": 34.1, "by_element": {"Ca": {"coordination": 6.4, "bond_A": 2.307, "bader_charge_e": 1.58}, "Zr": {"coordination": 6.3, "bond_A": 2.135, "bader_charge_e": 2.69}, "O": {"coordination": 3.2, "bond_A": 2.139, "bader_charge_e": -1.35}}, "mean_anion_shifts_from_fluorite_A": {"tetragonal_along_a": 0.301, "polar_along_c": -0.118, "antipolar_along_c": -0.1}, "mean_stress_in_the_plane_GPa": -0.3}, "gap_eV": {"r²SCAN+rVV10": 4.27, "HSE06": 5.4}}}, "with the layers changing roles": {"motion": "The spacer layers turn polar as the polar ones turn into spacers. Halfway is the Pbcn structure, or the tetragonal one where the antipolar shift vanishes.", "barrier_meV_per_formula_unit": {"r²SCAN+rVV10": 41.9, "r²SCAN": 40.2, "PBEsol": 41.7, "LDA": 40.5, "HSE06": 39.8}, "polarisation_uC_per_cm2": {"r²SCAN+rVV10": 49.1, "r²SCAN": 47.2, "PBEsol": 49.8, "LDA": 51.6}, "steepest_slope_as_a_field_there_and_back_MV_per_cm": {"r²SCAN+rVV10": [8.0, 7.1], "r²SCAN": [8.0, 6.7], "PBEsol": [8.0, 6.9], "LDA": [7.5, 6.7]}, "reversed_state's_energy_meV_per_formula_unit": {"r²SCAN+rVV10": 18.2, "r²SCAN": 17.3, "PBEsol": 18.3, "LDA": 20.0}, "antipolar_shift_near_halfway_A": {"r²SCAN+rVV10": 0.01, "r²SCAN": 0.01, "PBEsol": 0.01, "LDA": 0.01}, "r²SCAN+rVV10": {"anions'_mean_travel_against_the_cations_A": 0.537, "effective_charge_of_an_anion_over_that_travel_e": -1.98, "images": {"charge_switched_uC_per_cm2": [0.0, 10.3, 19.9, 29.7, 38.2, 45.0, 48.8, 53.5, 60.0, 67.7, 74.3, 87.6, 98.3], "energy_meV_per_formula_unit": [0.0, 11.0, 26.1, 31.4, 28.2, 24.6, 24.1, 25.4, 31.1, 38.9, 41.8, 29.3, 18.2], "largest_force_left_eV_per_A": 0.03}}, "top": {"r²SCAN+rVV10": {"a_b_c_A": [5.273, 5.065, 5.111], "angles_deg": [90.5, 89.5, 90.0], "volume_per_cation_site_A3": 34.12, "by_element": {"Ca": {"coordination": 6.3, "bond_A": 2.31, "bader_charge_e": 1.58}, "Zr": {"coordination": 6.3, "bond_A": 2.132, "bader_charge_e": 2.69}, "O": {"coordination": 3.2, "bond_A": 2.136, "bader_charge_e": -1.35}}, "mean_anion_shifts_from_fluorite_A": {"tetragonal_along_a": 0.305, "polar_along_c": -0.123, "antipolar_along_c": 0.116}, "mean_stress_in_the_plane_GPa": -0.6}, "gap_eV": {"r²SCAN+rVV10": 4.19, "HSE06": 5.31}}}, "across the cation planes": {"motion": "The threefold oxygens go on through a plane of cations, by the Pbcm structure. That moves charge the opposite way to the other two routes.", "barrier_meV_per_formula_unit": {"r²SCAN+rVV10": 134.0, "r²SCAN": 146.0, "PBEsol": 138.3, "LDA": 136.0, "HSE06": 165.7}, "polarisation_uC_per_cm2": {"r²SCAN+rVV10": 65.3, "r²SCAN": 66.5, "PBEsol": 65.2, "LDA": 65.4}, "steepest_slope_as_a_field_there_and_back_MV_per_cm": {"r²SCAN+rVV10": [14.8, 14.8], "r²SCAN": [15.7, 15.6], "PBEsol": [15.5, 15.4], "LDA": [15.6, 15.6]}, "reversed_state's_energy_meV_per_formula_unit": {"r²SCAN+rVV10": -0.1, "r²SCAN": -0.1, "PBEsol": -0.1, "LDA": -0.1}, "r²SCAN+rVV10": {"anions'_mean_travel_against_the_cations_A": 0.704, "effective_charge_of_an_anion_over_that_travel_e": -2.0, "images": {"charge_switched_uC_per_cm2": [0.0, 7.9, 17.6, 30.6, 46.8, 65.3, 83.6, 99.8, 112.9, 122.7, 130.6], "energy_meV_per_formula_unit": [0.0, 7.3, 31.4, 72.0, 114.3, 133.8, 114.5, 72.5, 31.8, 7.4, -0.1], "largest_force_left_eV_per_A": 0.03}}, "top": {"r²SCAN+rVV10": {"a_b_c_A": [5.273, 5.065, 4.987], "volume_per_cation_site_A3": 33.29, "by_element": {"Ca": {"coordination": 5.2, "bond_A": 2.274, "bader_charge_e": 1.58}, "Zr": {"coordination": 6.1, "bond_A": 2.126, "bader_charge_e": 2.67}, "O": {"coordination": 3.1, "bond_A": 2.116, "bader_charge_e": -1.34}}, "mean_anion_shifts_from_fluorite_A": {"tetragonal_along_a": 0.357, "polar_along_c": 0.613, "antipolar_along_c": 0.613}, "mean_stress_in_the_plane_GPa": 0.4}, "gap_eV": {"r²SCAN+rVV10": 3.67, "HSE06": 4.75}}}}, "easiest_uniform_route": {"r²SCAN+rVV10": "by the tetragonal structure", "r²SCAN": "by the tetragonal structure", "PBEsol": "by the tetragonal structure", "LDA": "by the tetragonal structure", "HSE06": "by the tetragonal structure"}, "lowest_free_path_found": {"search": "PET-MAD relaxed 14 paths, towards 3 reversed states. The one that was kept, by its r²SCAN+rVV10 top, began as the route by the tetragonal structure, taken as a moving front. It has 2 high summits in PET-MAD, of which r²SCAN+rVV10 refined 1.", "barrier_meV_per_formula_unit": {"r²SCAN+rVV10": 28.0, "r²SCAN": 28.3, "PBEsol": 28.2, "LDA": 23.2, "HSE06": 28.3}, "r²SCAN+rVV10": {"barrier_eV_per_cell": 0.9, "barrier_over_the_lowest_uniform_one": 0.85, "rows_of_oxygen_at_the_top": {"under a fifth of the way": 0, "on their way": 8, "over four fifths of the way": 0}}, "top": {"r²SCAN+rVV10": {"a_b_c_A": [5.273, 5.065, 5.104], "angles_deg": [90.9, 89.8, 90.0], "volume_per_cation_site_A3": 34.07, "by_element": {"Ca": {"coordination": 6.7, "bond_A": 2.331, "bader_charge_e": 1.59}, "Zr": {"coordination": 6.3, "bond_A": 2.137, "bader_charge_e": 2.69}, "O": {"coordination": 3.2, "bond_A": 2.142, "bader_charge_e": -1.35}}, "mean_anion_shifts_from_fluorite_A": {"tetragonal_along_a": 0.295, "polar_along_c": -0.092, "antipolar_along_c": -0.075}, "mean_stress_in_the_plane_GPa": 0.2}, "gap_eV": {"r²SCAN+rVV10": 4.36, "HSE06": 5.49}}}, "changes": {"from": "ZrO2 with Ca on 3.12% of the cation sites and compensating vacancies on 1.56% of the O sites, stress-free", "the barrier to uniform reversal by the tetragonal structure, in meV per formula unit": {"r²SCAN+rVV10": 1.4, "r²SCAN": 1.0, "PBEsol": 1.6, "HSE06": 1.2, "methods_agree_on_the_sign": "too close to tell"}, "the barrier to uniform reversal with the layers changing roles, in meV per formula unit": {"r²SCAN+rVV10": 1.5, "r²SCAN": 1.0, "PBEsol": 1.6, "LDA": 2.1, "HSE06": 0.8, "methods_agree_on_the_sign": "too close to tell"}, "the barrier to uniform reversal across the cation planes, in meV per formula unit": {"r²SCAN+rVV10": 2.6, "r²SCAN": 2.9, "PBEsol": 2.5, "LDA": 2.7, "HSE06": 2.4, "methods_agree_on_the_sign": "yes"}, "the barrier on the lowest free path found, in meV per formula unit": {"r²SCAN+rVV10": 2.0, "r²SCAN": 1.6, "PBEsol": 2.6, "LDA": 3.3, "HSE06": 1.6, "methods_agree_on_the_sign": "too close to tell"}, "the polarisation that reverses by the tetragonal structure, in μC/cm²": {"r²SCAN+rVV10": 0.2, "r²SCAN": 0.1, "PBEsol": 0.1, "LDA": 0.2, "methods_agree_on_the_sign": "too close to tell"}, "the polarisation that reverses across the cation planes, in μC/cm²": {"r²SCAN+rVV10": -0.1, "r²SCAN": -0.1, "PBEsol": 0.0, "LDA": 0.0, "methods_agree_on_the_sign": "too close to tell"}}, "r²SCAN+rVV10_structure_at_the_top_by_the_tetragonal_structure": {"cell_A": [[10.546, 0.0, 0.0], [0.0, 10.13, 0.0], [0.058, -0.092, 10.215]], "fractional_positions": {"Ca": "0.9971 0.0052 0.0263", "Zr": "0.9947 0.0041 0.5276; 0.0058 0.2390 0.2728; 0.0100 0.2446 0.7772; 0.9939 0.5051 0.0271; 0.9951 0.4928 0.5151; 0.0075 0.7490 0.2762; 0.0210 0.7323 0.7602; 0.2529 0.0019 0.2716; 0.2592 0.0106 0.7813; 0.2394 0.2474 0.0262; 0.2414 0.2489 0.5265; 0.2545 0.5056 0.2784; 0.2653 0.5092 0.7825; 0.2358 0.7492 0.0292; 0.2479 0.7551 0.5243; 0.4923 0.0056 0.0278; 0.4894 0.0077 0.5264; 0.5029 0.2459 0.2753; 0.5103 0.2536 0.7768; 0.4901 0.5085 0.0323; 0.4912 0.5041 0.5247; 0.5081 0.7458 0.2820; 0.5178 0.7484 0.7788; 0.7546 0.0036 0.2717; 0.7443 0.0138 0.7644; 0.7417 0.2413 0.0254; 0.7435 0.2530 0.5187; 0.7560 0.5020 0.2748; 0.7639 0.5081 0.7764; 0.7393 0.7432 0.0344; 0.7518 0.7521 0.5257", "O": "0.1464 0.1233 0.1540; 0.1009 0.1170 0.3991; 0.1469 0.1129 0.6450; 0.1160 0.1266 0.8922; 0.0798 0.3587 0.1266; 0.1556 0.3666 0.3825; 0.0833 0.3552 0.6256; 0.1692 0.3666 0.8782; 0.1430 0.6109 0.1462; 0.1039 0.6194 0.3980; 0.1541 0.6192 0.6503; 0.1121 0.6169 0.8984; 0.0997 0.8561 0.1414; 0.1614 0.8647 0.3818; 0.0914 0.8573 0.6219; 0.1495 0.8652 0.8765; 0.3927 0.1367 0.1476; 0.3503 0.1321 0.3977; 0.3954 0.1411 0.6485; 0.3594 0.1407 0.8998; 0.3329 0.3956 0.1257; 0.4075 0.3887 0.3782; 0.3333 0.3963 0.6262; 0.4210 0.4006 0.8752; 0.3911 0.6395 0.1520; 0.3545 0.6325 0.3995; 0.4059 0.6407 0.6492; 0.3613 0.6433 0.9009; 0.3388 0.8953 0.1216; 0.4091 0.8866 0.3823; 0.3385 0.8967 0.6283; 0.4189 0.8969 0.8722; 0.6397 0.1117 0.1447; 0.6003 0.1172 0.3941; 0.6424 0.1280 0.6423; 0.6032 0.1185 0.8948; 0.5820 0.3566 0.1247; 0.6563 0.3631 0.3770; 0.5864 0.3700 0.6294; 0.6736 0.3580 0.8722; 0.6392 0.6139 0.1547; 0.6052 0.6198 0.4045; 0.6571 0.6298 0.6548; 0.6111 0.6169 0.9038; 0.5854 0.8585 0.1307; 0.6619 0.8621 0.3828; 0.5966 0.8770 0.6368; 0.6808 0.8650 0.8839; 0.8797 0.1449 0.1568; 0.8515 0.1230 0.4043; 0.8942 0.1318 0.6488; 0.8537 0.1239 0.8936; 0.8288 0.3998 0.1145; 0.9035 0.3796 0.3751; 0.8342 0.3911 0.6236; 0.9209 0.3996 0.8697; 0.8933 0.6335 0.1505; 0.8525 0.6259 0.4004; 0.9059 0.6236 0.6433; 0.8650 0.6573 0.8938; 0.8383 0.8841 0.1303; 0.9066 0.8788 0.3914; 0.8522 0.8774 0.6575"}}, "run_times": ["tighter r²SCAN+rVV10 relaxations of the phases in our DFT code, 6 runs (95 atoms): 45 to 75 s each on 8 vCPUs (AMD EPYC, Intel Xeon).", "one route's r²SCAN+rVV10 relaxations and elastic bands in our DFT code, with starts and steps from PET-MAD, 3 runs (95 atoms): 754 to 937 s each on 8 vCPUs (AMD EPYC, Intel Xeon).", "a search for paths with PET-MAD, and its r²SCAN+rVV10 saddles in our DFT code, 2 runs (95 atoms): 911 to 2,103 s each on 16 vCPUs (Intel Xeon).", "r²SCAN+rVV10 single points in our DFT code, with a search for lower electronic states and Bader charges (95 atoms): 988 s on 8 vCPUs (AMD EPYC).", "the phases, bands and saddle relaxed again in r²SCAN, in our DFT code, with steps from PET-MAD (95 atoms): 4,682 s on 8 vCPUs (Intel Xeon).", "tighter r²SCAN relaxations of the phases in our DFT code (95 atoms): 256 s on 8 vCPUs (Intel Xeon).", "r²SCAN single points in our DFT code, with a search for lower electronic states (95 atoms): 575 s on 8 vCPUs (AMD EPYC).", "the phases, bands and saddle relaxed again in PBEsol, in our DFT code, with steps from PET-MAD (95 atoms): 3,259 s on 8 vCPUs (Intel Xeon).", "tighter PBEsol relaxations of the phases in our DFT code (95 atoms): 162 s on 8 vCPUs (AMD EPYC).", "PBEsol single points in our DFT code, with a search for lower electronic states (95 atoms): 335 s on 8 vCPUs (Intel Xeon).", "the phases, bands and saddle relaxed again in LDA, in our DFT code, with steps from PET-MAD (95 atoms): 1,162 s on 8 vCPUs (Intel Xeon).", "tighter LDA relaxations of the phases in our DFT code (95 atoms): 153 s on 8 vCPUs (Intel Xeon).", "LDA single points in our DFT code, with a search for lower electronic states (95 atoms): 351 s on 8 vCPUs (Intel Xeon).", "HSE06 single points in our DFT code, with a search for lower electronic states (95 atoms): 2,241 s on 16 vCPUs (Intel Xeon).", "r²SCAN+rVV10 single points in our DFT code, with a search for lower electronic states and Berry phases (95 atoms): 1,096 s on 16 vCPUs (Intel Xeon).", "r²SCAN single points in our DFT code, with a search for lower electronic states and Berry phases (95 atoms): 1,896 s on 8 vCPUs (Intel Xeon).", "PBEsol single points in our DFT code, with a search for lower electronic states and Berry phases (95 atoms): 361 s on 8 vCPUs (AMD EPYC).", "LDA single points in our DFT code, with a search for lower electronic states and Berry phases (95 atoms): 335 s on 8 vCPUs (AMD EPYC)."]}